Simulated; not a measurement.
{"formula": "C14H20N2O3", "space_group": "C2", "property": "spin–orbit splittings at the band edges", "method": {"name": "r²SCAN with spin–orbit coupling", "program": "dft", "known_error": "In our tests on 11 semiconductors with no atom heavier than tellurium, r²SCAN's split-off energies were typically 5% under the measured ones (in Carrier and Wei, arXiv:cond-mat/0403409), while its gaps are usually too narrow, and its spin splittings have had only one test against measurement (Sakano et al., arXiv:1205.3005)."}, "notes": ["The bands, and so the gap, were made self-consistent with spin–orbit coupling, with no atom moved.", "Coordinates of k are in the reciprocal axes of the conventional cell.", "The remaining notes are on the crystal's structure and ground state.", "In a crystal of molecules, the gap in r²SCAN+rVV10 was typically 35 to 45% narrower than by G₀W₀ in our tests."], "values": {"r²SCAN_gap_without_the_coupling_eV": 4.06, "r²SCAN_gap_with_the_coupling_eV": 4.06, "valence_top_at": "near k = (1, 0, −0.33)", "conduction_bottom_at": "near k = (0.42, 0.5, −0.54)", "valence_spin_splitting_meV": 0, "valence_spin_splitting_coefficient_α_eV_Å": "under 0.05", "conduction_spin_splitting_meV": 0, "conduction_spin_splitting_coefficient_α_eV_Å": "under 0.05"}, "structure": {"cell": {"a": 14.151, "b": 5.055, "c": 18.111, "beta": 105.34}, "sites": [["C", "4c", 0.0743, 0, 0.1235], ["C", "4c", 0.089, 0.428, 0.7129], ["C", "4c", 0.0951, 0.4377, 0.7906], ["C", "4c", 0.089, 0.9405, 0.2648], ["C", "4c", 0.1071, 0.8824, 0.4075], ["C", "4c", 0.1227, 0.8452, 0.1962], ["C", "4c", 0.1213, 0.9455, 0.0597], ["C", "4c", 0.1334, 0.78, 0.3364], ["C", "4c", 0.1347, 0.6216, 0.6795], ["C", "4c", 0.1338, 0.7903, 0.5505], ["C", "4c", 0.146, 0.6409, 0.8357], ["C", "4c", 0.1413, 0.6899, 0.4737], ["C", "4c", 0.1871, 0.8241, 0.7249], ["C", "4c", 0.192, 0.8326, 0.8025], ["H", "4c", -0.0034, 0.9469, 0.1035], ["H", "4c", 0.009, 0.9296, 0.2518], ["H", "4c", 0.0279, 0.913, 0.3958], ["H", "4c", 0.0501, 0.2684, 0.6776], ["H", "4c", 0.0613, 0.284, 0.8163], ["H", "4c", 0.0775, 0.2126, 0.1354], ["H", "4c", 0.1023, 0.5012, 0.4607], ["H", "4c", 0.1091, 0.1496, 0.2753], ["H", "4c", 0.1092, 0.5739, 0.3261], ["H", "4c", 0.1057, 0.6346, 0.1864], ["H", "4c", 0.1235, 0.4059, 0.581], ["H", "4c", 0.1412, 0.0759, 0.4234], ["H", "4c", 0.1271, 0.3492, 0.0375], ["H", "4c", 0.1497, 0.65, 0.8962], ["H", "4c", 0.2024, 0.8648, 0.2087], ["H", "4c", 0.2133, 0.7777, 0.3477], ["H", "4c", 0.219, 0.6437, 0.4803], ["H", "4c", 0.2234, 0.9728, 0.6995], ["H", "4c", 0.2322, 0.9913, 0.8373], ["H", "4c", 0.2461, 0.1828, 0.9734], ["O", "4c", 0.1344, 0.0277, 0.5662], ["O", "4c", 0.1403, 0.7174, 0.0414], ["O", "4c", 0.1756, 0.1328, 0.9599], ["N", "4c", 0.1298, 0.5949, 0.6011], ["N", "4c", 0.1423, 0.16, 0.0245]], "relaxed_in": "r²SCAN+rVV10", "starting_structure": "a measured one from the Crystallography Open Database"}, "ground_state": {"method": "r²SCAN+rVV10", "program": "dft", "energy_above_hull_meV_per_atom": 154, "magnetic_order": "none"}, "notes_on_the_results": {"notes": ["Without the coupling, neither edge is a threefold level that lies clear of the other bands, so no split-off energy is given.", "Spins at the valence edge: the band's two branches lie within 1 meV of each other. Near the zone-boundary point k = (1, 0, −0.5) they have no splitting that is linear in k, or one with a coefficient under 0.05 eV Å.", "Spins at the conduction edge: the band's two branches lie within 1 meV of each other. Near the zone-boundary point k = (0.5, 0.5, −0.5) they have no splitting that is linear in k, or one with a coefficient under 0.05 eV Å.", "The remaining notes are on the crystal's structure and ground state.", "Its volume ends 8% smaller than in the measured structure from which it began. The calculation leaves out thermal and zero-point expansion."]}, "run_times": {"this_property": ["r²SCAN single point, 2 runs (78 atoms): 12 s (25 k-points) and 54 s (80 k-points) on 16 vCPUs.", "r²SCAN single point with band energies, 2 runs (78 atoms, 25 k-points): 29 s (bands at 39 k-points) and 54 s (bands at 53 k-points) on 16 vCPUs.", "r²SCAN+SOC single point with band energies (78 atoms, 25 k-points, with a search for the band edges over many further k-points): 1.9 min on 16 vCPUs (AMD EPYC).", "Together these used 69 vCPU-minutes."]}}